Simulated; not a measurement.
{"step": "AlH3(N(CH3)3)* → AlH3* + N(CH3)3*", "covered_by": "acac*, 5 in the cell, or 2.5 a nm²", "abbreviations": {"acac": "acetylacetonate, C5H7O2"}, "face": "Al₃Sc(111)", "about": "Part of a network of reactions for the thermal atomic layer deposition of Al3Sc on itself. The slab was cut from the crystal at rev-vdW-DF2's lattice (a = 4.094 Å), and is 7.3 Å thick, with its lowest 50% of atoms held and Al and Sc outermost. In rev-vdW-DF2 it had the lowest surface energy of 9 endings of 5 low-index faces that aren't polar, each in its smallest cell, at chemical potentials midway between those of the film's equilibria with its two neighbouring solids. In rev-vdW-DF2's tests of this slab with Cl, CO and an adatom, a finer k-mesh than the energies' moved an energy of adsorption by up to 0.03 eV (2.3%), a wider cell (where the site was the same) by 0.04 eV (2.8%), and more held layers by 0.11 eV (7.6%), where the percentages are of those energies' mean size.", "method": "Plane-wave PAW DFT in our DFT code. rev-vdW-DF2 made the structures and vibrations, from starts that learned potentials proposed, and r²SCAN+rVV10, optB88-vdW and RPBE are single points on those structures. optB88-vdW is close kin to rev-vdW-DF2, so their agreement shows little. RPBE has no dispersion, so it binds large fragments too weakly, to the slab and to each other. A star marks what is adsorbed. Energies are electronic, with no zero-point energy unless they say so. PET-MAD ran with D3 dispersion. The slab is Al84Sc28, with its lowest 56 atoms held, in a cell of 2.03 nm² by 27.5 Å, with a dipole correction. Its k-mesh is 2×2 shifted for structures and 2×2 shifted for energies, which are extrapolated from a Gaussian smearing of 0.2 eV. Each energy had a search for lower electronic states. rev-vdW-DF2's also tested for a magnet, and the other methods have spin only where it found one. In a bond or a structure the slab's atoms are marked (s) and the layer's (l), and z is from the slab's highest atom under the layer alone. Atoms count as bonded within 1.22 times the sum of their covalent radii plus 0.1 Å, and hollows of different stacking aren't told apart. Wavenumbers are with the slab held still, so by the reduced mass the stretch of a bond to one of its atoms is too low, by up to about half where that atom is much the lighter. The layer is held still too, so the stretch of a heavy atom's bond to one of its light atoms can be several times too low. The layer's copies are spectators, and whatever the equation names is added to them. Every structure has that same count, which stay whole on the slab but are arranged anew, and its energy is taken against the layer alone, as its own search arranged it, which needn't be the lowest way. What is added can squeeze the spectators into the rest of a small cell, which can cost more than on a wide face at this coverage. Only a metal atom that is added, bare or in a complex, may bond to spectators, and not if one of its ligands is their like. Any other bond to one counts as another species, and so as another step. Whether such a layer would form, or last at a process's temperature, isn't tested here. Each reactant and product is at its lowest found, in a cell of its own with the whole layer. But AlH3(N(CH3)3)* was sought by landing the free molecule, so a lower form may lie behind a barrier. A path may pass through such a form, and the values still count from the given one.", "the_layer_alone_in_rev-vdW-DF2": {"copies_by_their_bonds": {"C to 1 Al; O to 1 Al and 1 Sc (×2)": 3, "C to 1 Al; O to 1 Al and 1 Sc; O to 2 Al and 1 Sc": 1, "O to 1 Al and 1 Sc; O to 1 Sc": 1}}, "search": "The learned potential PET-MAD began 18 scans and 40 guesses with the bonds half made, tried tops in 64 further arrangements of the spectators, and refined the lowest. DFT tried 2 of its lowest paths, and a lower one may exist. Moves between sites, of the spectators too, are taken to be faster than the step.", "known_errors": ["Against 15 barriers of small molecules on Ru, Rh, Ir and NiAl, derived from measurements (three are those of functionals that match molecular beams, one of them RPBE), the mean absolute error was 0.41 eV (46% of the mean size) in rev-vdW-DF2, 0.50 (55%) in r²SCAN+rVV10, 0.35 (39%) in optB88-vdW and 0.16 (18%) in RPBE. On average rev-vdW-DF2 put the 7 from the gas 0.56 eV (77%) too low, the 5 splittings on the surface 0.29 eV (31%) too low and the 3 recombinations 0.28 eV (22%) too high. In rev-vdW-DF2, 29 differences between them of over 0.2 eV (0.87 on average) were 58% off, and 86% had the right sign. So rev-vdW-DF2 missed our pass mark (0.2 eV and 25%, with differences under 50% off and 85% right in sign). RPBE met it. Trends between faces are barely tested. No measured case had a halogen, a precursor or a large ligand, or was on Mo or a silicide.", "In all 26 whole reactions that were checked against tabulated enthalpies (of metal halides, carbonyls and RuO₄), all four methods put the way from the gaseous precursor to the film too far uphill, by a mean 1.6 to 1.9 eV a molecule (47% to 57% of the mean size). Their spread doesn't show this error, and how it's shared among the steps is unknown.", "That check is of clean faces. Among spectators only two values were checked, water's binding among O on Ru and CO's barrier to burning among O on Rh (with 0.44 of a layer, against the measured 0.5), and the mean absolute error was 0.18 eV (20% of the mean size) in rev-vdW-DF2, 0.33 (37%) in r²SCAN+rVV10, 0.18 (21%) in optB88-vdW and 0.27 (30%) in RPBE. These are too few for a pass.", "A lower arrangement may exist. A fragment that is no step's reactant has seldom had such a start.", "Of 161 random states and tops on covered faces, a search twice as long from another seed found one lower by over 0.1 eV for 29 (18%), by 1.12 eV at most, and only a higher one for 25. It found one for 1 of the 2 that had none.", "In 14 random cases with no spin in the narrower cells, VASP's r²SCAN+rVV10 gave the saddles' heights over their two ends within 0.008 eV of this program's on average (1.0% of their mean size), and 0.04 eV at worst."], "outcome": "The top is a saddle that was converged on DFT's forces, with a negative curvature along its mode. DFT relaxations from its two sides gave the structures before and after it. Those could stop at 0.05 eV/Å, so either may be a shelf and no true minimum.", "top_above_the_reactants_eV": {"covered": {"rev-vdW-DF2": 1.34, "r²SCAN+rVV10": 1.41, "optB88-vdW": 1.35, "RPBE": 0.53, "range": "0.88 eV, 76% of their mean size (0.07 eV without RPBE)"}, "clean": {"rev-vdW-DF2": 0.65, "r²SCAN+rVV10": 0.76, "optB88-vdW": 0.63, "RPBE": 0.52}}, "top_above_the_free_molecule_eV": {"covered": {"rev-vdW-DF2": 0.42, "r²SCAN+rVV10": 0.52, "optB88-vdW": 0.4, "RPBE": 1.1, "range": "0.70 eV, 115% of their mean size (0.12 eV without RPBE)", "signs": "agree"}, "clean": {"rev-vdW-DF2": -0.85, "r²SCAN+rVV10": -0.86, "optB88-vdW": -0.87, "RPBE": -0.18}}, "rise_of_the_top_from_the_clean_face_eV": {"rev-vdW-DF2": 1.27, "r²SCAN+rVV10": 1.39, "optB88-vdW": 1.26, "RPBE": 1.28, "range": "0.13 eV, 10% of their mean size (0.13 eV without RPBE)", "signs": "agree"}, "entrance": "PET-MAD pressed the molecule through the layer onto the slab and lifted it off in several ways, and DFT relaxed only the highest point of the lowest one or two, with the height of its centre held and springs that keep its bonds from stretching far, which can raise it. A point whose layer then moved by over 0.8 Å is passed over, so the easiest way in may be lower. It lay 2.8 Å from the slab, and at -0.27 eV against the free molecule in rev-vdW-DF2. So no clear barrier over the gas was seen, but the potential may hide one further in. The layer moved by up to 0.7 Å in that relaxation, so a point further in may lie higher.", "rates": {"about": "By transition-state theory, at kT/h over the highest in free energy of the top and the two sides, with no tunnelling, diffusion or count of equivalent paths. Where two fragments meet, a constant is per site, and is to be multiplied by both coverages. The adsorbate's atoms vibrate harmonically on a rigid slab, with imaginary modes and those under 50 cm⁻¹ raised to that, which understates the entropy of what is loosely bound. They leave out the layer's own vibrations and the entropy of its arrangements. The products apart have no energy here, so no rise to them is counted.", "°C": [200, 300, 400], "forward": {"rev-vdW-DF2_zero_point_change_to_the_top_eV": -0.04, "rev-vdW-DF2_prefactor_over_the_top_at_300_°C_per_s": "7.2e+12", "log10_rate_constant_per_s": {"rev-vdW-DF2": [-1.0, 1.5, 3.2], "r²SCAN+rVV10": [-1.7, 0.8, 2.6], "optB88-vdW": [-1.1, 1.4, 3.1], "RPBE": [7.7, 8.6, 9.3], "range": [9.4, 7.8, 6.7], "range_without_RPBE": [0.7, 0.7, 0.6]}}, "from_the_gas": {"about": "Of an ideal gas that is trapped at every collision, and then either leaves or takes this step, on 15 sites a nm². It assumes a free way to where the path begins, which may be a ready hole in the layer, so the real chance may be orders of magnitude lower.", "collisions_per_site_and_s_at_10_Pa": [8600.0, 7800.0, 7200.0], "log10_chance_per_collision_if_the_way_in_is_free": {"rev-vdW-DF2": [-9.4, -8.5, -7.9], "r²SCAN+rVV10": [-10.5, -9.5, -8.7], "optB88-vdW": [-9.2, -8.3, -7.7], "RPBE": [-16.7, -14.6, -13.0], "range": [7.5, 6.3, 5.3], "range_without_RPBE": [1.3, 1.2, 1.0]}}}, "in_rev-vdW-DF2": {"apart": {"AlH3(N(CH3)3)*": "Al to 2 Al and 1 Sc; H to 1 Sc; H to 1 Al (×2)"}, "along_the_path": {"before": {"eV_against_the_top_on_the_structures_mesh": -0.99, "parting_Al1–N6_Å": 2.11, "bonded": "Al to 1 Al and 1 Sc; H to 1 Al and 1 Sc; H to 1 Sc"}, "top": {"eV_against_the_top_on_the_structures_mesh": 0.0, "parting_Al1–N6_Å": 2.78, "bonded": "Al to 3 Al and 1 Sc; H to 1 Al and 1 Sc (×2)"}, "after": {"eV_against_the_top_on_the_structures_mesh": -0.18, "parting_Al1–N6_Å": 4.05, "bonded": "Al to 3 Al; H to 1 Al; H to 1 Al and 1 Sc"}}, "at_the_top": {"bonds_to_the_slab_Å": {"Al1–Al(s)": [2.69, 2.8, 2.83], "Al1–Sc(s)": [3.41], "H15–Al(s)": [1.73], "H15–Sc(s)": [2.25], "H16–Al(s)": [1.84], "H16–Sc(s)": [2.12]}, "own_bonds_Å": {"C2–N6": 1.46, "N6–C7": 1.46, "N6–C11": 1.46, "Al1–H15": 1.83, "Al1–H16": 1.87, "Al1–H17": 1.61}, "bader_charge_e": -1.02, "bader_charges_e": {"Al1": 1.4, "C2": 0.32, "N6": -0.99, "C7": 0.31, "C11": 0.32}, "work_function_eV": {"the_layer_alone": 3.25, "with_it": 2.83}, "wavenumbers_cm-1": "50i 59 84 92 98 137 150 178 219 300 320 334 403 418 435 453 641 661 767 819 872 933 1016 1021 1031 1078 1081 1084 1178 1245 1255 1340 1382 1384 1419 1424 1426 1432 1447 1452 1456 1747 2832 2840 2848 2967 2968 2986 3005 3018 3052", "to_the_nearest_spectators_Å": ["H8–H(l) 2.14", "H9–H(l) 2.32", "Al1–H(l) 2.65"], "structure_Å": "Al1 0.00 0.00 1.71; C2 1.92 0.56 4.38; H3 2.63 0.09 3.69; H4 2.48 0.99 5.24; H5 1.23 -0.21 4.75; N6 1.16 1.59 3.67; C7 2.05 2.61 3.12; H8 2.73 2.15 2.38; H9 1.46 3.37 2.59; H10 2.66 3.10 3.91; C11 0.20 2.21 4.58; H12 0.72 2.67 5.45; H13 -0.36 3.00 4.05; H14 -0.51 1.46 4.95; H15 -1.49 0.73 0.93; H16 0.41 1.68 0.99; H17 -0.60 -0.46 3.13; Sc(s) -1.05 2.59 -0.25; Al(s) -1.79 -0.23 -0.48; Al(s) 1.25 0.94 -0.48; Al(s) 0.47 -1.91 -0.28; H(l) 4.77 1.61 2.72; H(l) 1.30 5.54 3.39; H(l) 1.79 -1.87 2.29"}}, "notes": ["Some of the clean face's values are from a cell of another width.", "In RPBE the reactant lies above the free molecule at this structure, so barriers and rates from that state mean little there."], "doubts": ["Some of these results are doubtful; see the notes after them."], "notes_on_the_results": {"doubts": ["On PET-MAD 12 of 56 starts of AlH3(N(CH3)3)* broke up, so it may split where it reaches the slab, as most of those starts put it in a ready hole in the layer. Its state is only the lowest that stayed whole.", "In rev-vdW-DF2 2 of 5 starts of AlH3(N(CH3)3)* on the clean face didn't stay as they were. The lowest of those became AlH2(N(CH3)3)* + H*, 0.21 eV below the given state, which may be short-lived.", "On PET-MAD 14 of 112 starts of AlH3(N(CH3)3)* on the clean face broke up, so it may split as it lands. Its state is only the lowest that stayed whole."]}, "run_times": ["a search for a fragment's layers with the learned potential PET-MAD (252 atoms): 11,792 s on 16 vCPUs (AMD EPYC).", "anneals by molecular dynamics, and relaxations with a learned potential, and not DFT (182 atoms): 120 s on one shared H100.", "relaxations with a learned potential, and not DFT (182 atoms): 3 s on one shared H100.", "rev-vdW-DF2 relaxation of a slab in our DFT code, 4 runs (182 atoms): 227 to 508 s each on 16 vCPUs (AMD EPYC).", "rev-vdW-DF2 single point on a slab in our DFT code, with a search for lower electronic states, 3 runs (182 to 199 atoms): 51 to 396 s each on 16 vCPUs (AMD EPYC, Intel Xeon).", "a search for a fragment's poses with the learned potential PET-MAD (129 atoms): 1,600 s on 16 vCPUs (AMD EPYC).", "a search for a step's saddles with the learned potential PET-MAD, 2 runs (129 to 199 atoms): 1,816 to 3,575 s each on 16 vCPUs (Intel Xeon).", "a search for a fragment's poses among spectators with the learned potential PET-MAD (199 atoms): 3,754 s on 16 vCPUs (Intel Xeon).", "rev-vdW-DF2 search for a saddle and its ends in our DFT code, with the learned potential PET-MAD choosing the steps (199 atoms): 1,314 s on 16 vCPUs (AMD EPYC).", "r²SCAN+rVV10 single point on a slab in our DFT code, with a search for lower electronic states, 2 runs (182 to 199 atoms): 183 to 277 s each on 16 vCPUs (AMD EPYC, Intel Xeon).", "optB88-vdW single point on a slab in our DFT code, with a search for lower electronic states, 2 runs (182 to 199 atoms): 48 to 94 s each on 16 vCPUs (AMD EPYC).", "RPBE single point on a slab in our DFT code, with a search for lower electronic states, 2 runs (182 to 199 atoms): 38 to 69 s each on 16 vCPUs (AMD EPYC).", "rev-vdW-DF2 force constants of an adsorbate by finite differences in our DFT code, 3 runs (199 atoms): 1,111 to 4,101 s each on 16 vCPUs (AMD EPYC, Intel Xeon)."]}